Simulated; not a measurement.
{"formula": "BaNiRuP2", "space_group": "I-4m2", "property": "plasma frequency and Fermi velocity", "method": {"name": "r²SCAN", "program": "The DFT code and BoltzTraP2 26.3.1", "known_error": "In our tests on 28 metals, its plasma frequencies missed the measured ones by 13% in the median and were mostly too high, most of all in the magnets Fe and FeSn, at 1.7 and 2.6 times the measured."}, "notes": ["BoltzTraP2 interpolated the bands from 210 irreducible k-points. The sums over the Fermi surface are at 300 K, without spin–orbit coupling. The plasma frequency is Drude's, unscreened. All electrons are taken to have one mean free path λ, which isn't calculated. Correlations that make electrons heavier are left out.", "These are the figures of the magnetic order that is given, and can change much with that order."], "caution": "The crystal's structure or ground state is in some doubt; see the notes after the results.", "values": {"plasma_frequency_eV": 3.94, "rms_fermi_velocity_1e5_m_per_s": 4.31, "resistivity_times_mean_free_path_1e-16_ohm_m2": 14.8, "lowest_plasma_frequency_eV": 2.88, "highest_plasma_frequency_eV": 4.38, "resistivity_times_mean_free_path_along_best_axis_1e-16_ohm_m2": 11.9, "resistivity_times_mean_free_path_along_worst_axis_1e-16_ohm_m2": 28.8, "spin_polarisation_of_current_percent": 7}, "structure": {"cell": {"a": 3.872, "c": 12.713}, "sites": [["Ba", "2a", 0, 0, 0], ["Ni", "2c", 0, 0.5, 0.25], ["Ru", "2d", 0, 0.5, 0.75], ["P", "4e", 0, 0, 0.346]], "relaxed_in": "r²SCAN", "starting_structure": "a calculated one from the Alexandria database"}, "ground_state": {"method": "r²SCAN", "program": "dft", "energy_above_hull_meV_per_atom": 37, "magnetic_order": "ferromagnetic", "kind_of_order_is_decided_in_this_method": false}, "notes_on_the_results": {"notes": ["The plasma frequency is 4.38 eV in the ab plane and 2.88 along c, with a root mean square of 3.94.", "The resistivity times λ is 11.9 × 10⁻¹⁶ Ω m² in the ab plane and 28.8 along c, with a harmonic mean of 14.8.", "The mean plasma frequency is 2.89 eV for the majority spin and 2.68 eV for the minority spin, which add in squares. In these sums the two spins have 0.39 and 0.22 states per eV and atom, with root-mean-square velocities of 3.97 and 4.83 × 10⁵ m/s. With one relaxation time, the current's spin polarisation is 7%, in favour of the majority spin.", "The remaining notes are on the crystal's structure and ground state.", "The magnetic order is undecided, since the lowest states are too close to rank with confidence. DFT often gives a metal weak moments that the real one lacks, so this one's may not be real."]}, "run_times": {"this_property": ["r²SCAN single point with band energies (5 atoms, 972 k-points, bands at 87 k-points, spin-polarised): 45 s on 4 vCPUs (AMD EPYC).", "r²SCAN single point with band energies, 2 runs (5 atoms, 972 k-points, spin-polarised): 20 s (bands at 210 k-points) and 25 s (bands at 320 k-points) on 16 vCPUs (AMD EPYC).", "BoltzTraP2, band interpolation and Boltzmann transport, 2 runs (5 atoms, 7 bands): 9 s (87 irreducible k-points) and 9 s (210 irreducible k-points) on 4 vCPUs (AMD EPYC).", "Together these used 16 vCPU-minutes."]}}